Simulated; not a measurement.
{"formula": "TlHgSbTe3", "space_group": "Cmc2_1", "property": "Mössbauer parameters", "of": {"nucleus": "121Sb"}, "method": {"name": "r²SCAN+rVV10", "program": "dft", "known_error": "In our tests its isomer shifts missed 16 measured ones by 0.5 mm/s on average, and its quadrupole couplings missed 83 measured ones of various elements, three of them Sb's, by 10% in the median."}, "notes": ["The parameters are for atoms at rest. Velocities are for the γ ray of 37.13 keV. The coupling is eQVzz, for the ground level's tabulated quadrupole moment Q of −543 mb (Stone, IAEA, INDC(NDS)-0833, 2021).", "The isomer shift is against InSb, from the density at the nucleus by a straight line that is fitted to the measured shifts of 16 sites. In our tests that line put InSb itself at +0.47 mm/s, and not at zero. How well it ranks similar crystals hasn't been tested.", "Spin–orbit coupling is left out, which can move the gradients at and beside Tl, Hg, Sb and Te. In our tests it moved some heavy elements' by next to nothing, and Bi's in Bi₂Se₃ by over half.", "Where the asymmetry is near 1, the signs and Vzz's axis say little.", "The remaining notes are on the crystal's structure and ground state.", "The ground state's two gaps alone don't show whether spin–orbit coupling has inverted the bands.", "Without spin–orbit coupling, a narrow gap in r²SCAN+rVV10 of a compound of Sb, Te, Hg or Tl can be too wide as well as too narrow.", "With spin–orbit coupling a gap in r²SCAN+rVV10 is usually too narrow, unless the bands are inverted, so it needn't be nearer the real one than the gap without."], "values": {"sites": {"Sb": {"isomer_shift_mm_per_s": -6.34, "quadrupole_coupling_mm_per_s": -0.95, "Vzz_1e21_V_per_m2": 2.16, "asymmetry": 0.96, "Vzz_axis": "along c"}}}, "structure": {"cell": {"a": 4.493, "b": 14.68, "c": 11.668}, "sites": [["Tl", "4a", 0, 0.2415, 0], ["Hg", "4a", 0, 0.4532, 0.4807], ["Sb", "4a", 0, 0.0119, 0.7261], ["Te", "4a", 0, 0.0786, 0.4895], ["Te", "4a", 0, 0.351, 0.2788], ["Te", "4a", 0, 0.3644, 0.694]], "relaxed_in": "r²SCAN+rVV10", "starting_structure": "a calculated one, made by putting other elements into a structure from the Materials Project or the Crystallography Open Database and relaxing it with the learned potential PET-OMat"}, "ground_state": {"method": "r²SCAN+rVV10", "program": "dft", "energy_above_hull_meV_per_atom": 19, "magnetic_order": "none"}, "notes_on_the_results": {"notes": ["By Löwdin's projections, Sb's valence shell holds 1.93 s and 2.72 p electrons, of which the p orbital along the axis of Vzz holds 0.89 electrons, and the two across it 0.91 each on average. These counts move charge from anions to cations, so they compare only between sites with like neighbours, and to about 0.03 electron. In our tests an imbalance of under 0.2 electron followed the gradient poorly. In a few test crystals an s electron was worth about −19 mm/s of shift, and a p electron +1."]}, "run_times": {"this_property": ["r²SCAN+rVV10 single point with electric field gradients (12 atoms, 120 k-points): 48 s on 4 vCPUs (Intel Xeon).", "r²SCAN+rVV10 single point (12 atoms, 120 k-points): 81 s on 4 vCPUs (Intel Xeon).", "Together these used 8.6 vCPU-minutes."]}}